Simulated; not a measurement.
{"subject": "A step of wet etching: the Ge–H bond of GeF₃–H, attacked in water by HF₂⁻, with 3 further water molecules", "context": "The molecule can be a dissolved product of etching. The etchant is met in buffered and dilute HF. Clusters and etchants are crossed systematically, so this needn't be a workable etch, and one step's rate isn't a film's etch rate.", "cluster_smiles": "[F][Ge:1]([F])([F])[H:2]", "etchant_smiles": "[F-:3].F", "numbered_atoms": "1 is the centre, 2 leaves it, and 3 or an atom like it attacks. Protons on N, O, S and halogens are free to move, so the names are of the starting forms.", "total_charge": -1, "method": {"search": "A learned potential (OrbMol-v2), with a correction for the solvent that we fitted to DFT, searched at random for the complexes, intermediates and saddles, with protons passing directly or by way of the other molecules. It kept only paths on which the named etchant breaks the named bond, though a water may bind the centre too, and which leave the cluster's other bonds whole. So an attack by another of the molecules, on another bond or on a capping group may be faster. Most of that search ran on a quicker network that we taught to copy the potential, which then refined the lowest. All structures are closed shells, so no path by way of radicals, or of the solid's own electrons and holes, was searched.", "structures_and_vibrations": "B3LYP-D4 in PySCF, in a C-PCM continuum of water with SMD's radii (but at least 2 Å for metals), then converged the lowest candidates, followed each saddle downhill to both its ends by relaxations in short steps, and gave the vibrations, by differences of its forces. Its basis is def2-SVP on H to F, and def2-TZVP on heavier atoms without the main groups' f functions, with diffuse functions on N, chalcogens and halogens. Every structure, vibration and energy here is from DFT or beyond. ", "energies": "Final energies are single points by PySCF, in the def2-TZVPD basis with density fitting, in SMD's continuum of water at 25 °C, with SMD18's radii for Br and I and at least 2 Å for each metal. Elements past Kr have def2's scalar-relativistic core potentials, and there is no other relativity, no spin–orbit coupling and no counterpoise correction. The second continuum is C-PCM, with 1.2 times the van der Waals radii (1.32 Å for H, and at least 2.4 Å for metals) and no surface tensions. The values in a vacuum are on the same structures. There most ions with two or more negative charges don't bind their last electrons, which only the basis holds in. CCSD(T) is a composite estimate of its basis limit in a vacuum, with ωB97M-V's solvation energy added: Hartree–Fock in quadruple zeta, MP2's correlation extrapolated from triple and quadruple zeta (both by PySCF), and Psi4's DLPNO-CCSD(T) less its local MP2 in triple zeta, with its normal cut-offs, but for a tight one on pairs and looser ones on triples. The bases are jun-cc-pV(n+d)Z for H, B to F and Al to Cl, cc-pwCVnZ for the d block, and aug-cc-pwCVnZ less its highest diffuse shell for the heavier p block, with core potentials from Cu on. The d block's outer cores and the heavier p block's d shells are correlated, and other cores are frozen. On 14 small reactions of ours, the local approximation was 0.014 eV (0.6% of their mean size) from canonical CCSD(T) on average, and at most 0.04 eV (3%), and bound every complex a little too weakly.", "charges_and_bond_orders": "Charges, Wiberg's bond orders (both in intrinsic atomic orbitals) and frontier levels are ωB97M-V's in SMD. Atoms are numbered by their lines in that point's own structure, and angles are in degrees.", "free_energies": "A free energy adds to each method's energy the zero-point and thermal terms of a rigid rotor and harmonic oscillator, with Grimme's free-rotor entropy for soft modes, at 1 mol/L. Each state is the lowest arrangement that was found for it, with no symmetry number or entropy of conformers, so values are for one bond. Changes of conformer and of hydrogen bonds, the moves of protons away from an intermediate's centre or within the reactants' and products' complexes, and a metal's uptake of water are all taken to be fast.", "barriers_and_rates": "The barrier is the largest rise in free energy along the path, from the separate reactants, their complex, or any intermediate that is reached before that rise's top. B3LYP-D4, with estimated thermal terms, judges which minima off the path are so reached. But where such a minimum seemed deep enough to raise the barrier, and its way in lay within about 30 kJ/mol of that top, ωB97M-V at 25 °C settles it for all methods. Every method's barrier is along the path that is lowest by ωB97M-V, which needn't be its own lowest. Rates are Eyring's, with no tunnelling or recrossing. The continuum is that of pure water at 25 °C at every temperature, which is a rough stand-in for a hot or concentrated bath, and its own entropy is counted in the energy. Bringing molecules together costs a gas's entropy here, so a barrier from the separate reactants probably grows too fast with temperature, by roughly 15 kJ/mol in 100 K, and these rates give no reliable activation energy."}, "known_errors": "These calculations missed their check against measurements, in every method. On 31 measured rates of molecules in water, ωB97M-V's barriers are 13 kJ/mol (17%) off on average, which is over a hundredfold in rate. It orders 49 of 53 clearly different pairs of molecules' rates rightly, but its differences are about as far off as the measured ones are large. Against 19 etch rates of Si, Ge and their compounds, each taken as one site's barrier, it's 27 kJ/mol (30%) off, and orders only 16 of 21 clear pairs rightly, so it doesn't predict selectivities. Its 22 activation energies are 30 kJ/mol (51%) too low on average. No molecule tested an oxidation, fluoride's attack on Si, or any bond of Si or Ge but Si–O, and nothing tested HfO₂, ZrO₂, a low-k film or any III–V compound but AlN. For bonds of Ge, ωB97M-V rightly makes SiGe slower than Si in TMAH, but with a barrier 40 kJ/mol (46%) too high. That of Ge in H₂O₂ is 57 (83%) too high, which wrongly makes it slower than Si there, though it really etches far faster. In our own tests, three new searches in place of the one, with an earlier and less thorough way of following them up, moved 102 barriers by 4 kJ/mol (6%) on average, 13 of them by over 10, and by at most 26. Converging and vibrating the structures again in a triple-zeta basis on every atom moved 21 smaller cases' barriers by 1.2 kJ/mol (1.4%) on average, and by at most 4. The forces leave out the grid's response. Adding it, on a finer grid, moved 34 structures' free energies by 0.3 kJ/mol on average (0.4% of a typical barrier), and by at most 3.", "separate_reactants": {"about": "The zero of every level is the cluster alone at 1 mol/L, and the etchant together with its waters at 1 mol/L, each in the continuum. The etchant's waters are arranged as in a further search, for forms with fewer hydrogen bonds, whose softer vibrations lower the free energy. ", "cluster": {"centre": "Ge2", "centre's_charge": 1.72, "centre's_neighbours": [{"atoms": "Ge2–H5", "group": "H, which leaves", "length_ang": 1.51, "bond_order": 0.9, "charge": -0.04}, {"atoms": "Ge2–F1", "group": "F", "length_ang": 1.747, "bond_order": 0.66, "charge": -0.56, "hydrogen_bonds_accepted": 0, "angle_from_the_leaving_atom": 115}, {"atoms": "Ge2–F3", "group": "F", "length_ang": 1.747, "bond_order": 0.66, "charge": -0.56, "hydrogen_bonds_accepted": 0, "angle_from_the_leaving_atom": 116}, {"atoms": "Ge2–F4", "group": "F", "length_ang": 1.747, "bond_order": 0.66, "charge": -0.56, "hydrogen_bonds_accepted": 0, "angle_from_the_leaving_atom": 115}], "highest_filled_eV": -13.341, "lowest_empty_eV": 0.896}, "etchant_with_its_waters": {"molecules": "HF₂⁻ + 3 H₂O", "highest_filled_eV": -11.33, "imaginary_modes_counted_as_real_per_cm": ["52i"]}}, "mechanism": "associative: the centre takes a new group, and the bond breaks afterwards", "lowest_path_found": [{"point": "the reactants' complex", "molecules": "GeHF₃ + HF₂⁻ + 3 H₂O", "free_energy_at_25_C_kJ_per_mol": {"ωB97M-V": 42.5, "PBE0-D3(BJ)": 38.6, "r²SCAN-D4": 35.0, "LC-ωPBE-D3(BJ)": 46.3, "CCSD(T)": 46.7, "ωB97M-V in C-PCM": 42.9}, "energy_without_thermal_terms_by_ωB97M-V_kJ_per_mol": -21.0, "centre": "Ge2", "centre's_charge": 1.67, "centre's_neighbours": [{"atoms": "Ge2–H5", "group": "H, which leaves", "length_ang": 1.521, "bond_order": 0.88, "charge": -0.01}, {"atoms": "Ge2–F1", "group": "F", "length_ang": 1.756, "bond_order": 0.65, "charge": -0.56, "hydrogen_bonds_accepted": 0, "angle_from_the_leaving_atom": 117}, {"atoms": "Ge2–F3", "group": "F", "length_ang": 1.756, "bond_order": 0.65, "charge": -0.56, "hydrogen_bonds_accepted": 0, "angle_from_the_leaving_atom": 116}, {"atoms": "Ge2–F4", "group": "F", "length_ang": 1.751, "bond_order": 0.66, "charge": -0.56, "hydrogen_bonds_accepted": 0, "angle_from_the_leaving_atom": 116}]}, {"point": "held point 1", "what": "No lower saddle was found for this part, in which Ge2–F7 forms. In its place this is the structure relaxed with Ge2–F7 held apart, from which DFT falls to the bonded side when it's let go.", "force_left_on_that_bond_eV_per_ang": 0.07, "free_energy_at_25_C_kJ_per_mol": {"ωB97M-V": 41.8, "PBE0-D3(BJ)": 39.5, "r²SCAN-D4": 35.7, "LC-ωPBE-D3(BJ)": 44.0, "CCSD(T)": 47.1, "ωB97M-V in C-PCM": 39.3}, "energy_without_thermal_terms_by_ωB97M-V_kJ_per_mol": -21.8, "note": "By ωB97M-V, with the thermal terms, it lies under a neighbouring minimum, and so is no barrier from that side.", "centre": "Ge2", "centre's_charge": 1.7, "centre's_neighbours": [{"atoms": "Ge2–H5", "group": "H, which leaves", "length_ang": 1.508, "bond_order": 0.89, "charge": -0.04}, {"atoms": "Ge2–F1", "group": "F", "length_ang": 1.75, "bond_order": 0.65, "charge": -0.56, "hydrogen_bonds_accepted": 0, "angle_from_the_leaving_atom": 116}, {"atoms": "Ge2–F3", "group": "F", "length_ang": 1.751, "bond_order": 0.66, "charge": -0.56, "hydrogen_bonds_accepted": 0, "angle_from_the_leaving_atom": 115}, {"atoms": "Ge2–F4", "group": "F", "length_ang": 1.747, "bond_order": 0.66, "charge": -0.56, "hydrogen_bonds_accepted": 0, "angle_from_the_leaving_atom": 117}, {"atoms": "Ge2–F7", "group": "F", "length_ang": 3.368, "bond_order": 0, "charge": -0.64, "hydrogen_bonds_accepted": 2, "angle_from_the_leaving_atom": 66}]}, {"point": "intermediate 1", "what": "an adduct", "molecules": "GeHF₄⁻ + HF + 3 H₂O", "free_energy_at_25_C_kJ_per_mol": {"ωB97M-V": -12.1, "PBE0-D3(BJ)": -9.9, "r²SCAN-D4": -22.0, "LC-ωPBE-D3(BJ)": -4.2, "CCSD(T)": 0.6, "ωB97M-V in C-PCM": -23.5}, "energy_without_thermal_terms_by_ωB97M-V_kJ_per_mol": -85.9, "centre": "Ge2", "centre's_charge": 1.64, "centre's_neighbours": [{"atoms": "Ge2–H5", "group": "H, which leaves", "length_ang": 1.519, "bond_order": 0.88, "charge": -0.1}, {"atoms": "Ge2–F1", "group": "F", "length_ang": 1.792, "bond_order": 0.58, "charge": -0.57, "hydrogen_bonds_accepted": 1, "angle_from_the_leaving_atom": 123}, {"atoms": "Ge2–F3", "group": "F", "length_ang": 1.861, "bond_order": 0.49, "charge": -0.62, "hydrogen_bonds_accepted": 1, "angle_from_the_leaving_atom": 94}, {"atoms": "Ge2–F4", "group": "F", "length_ang": 1.776, "bond_order": 0.61, "charge": -0.59, "hydrogen_bonds_accepted": 0, "angle_from_the_leaving_atom": 125}, {"atoms": "Ge2–F6", "group": "F", "length_ang": 1.871, "bond_order": 0.48, "charge": -0.61, "hydrogen_bonds_accepted": 1, "angle_from_the_leaving_atom": 94}]}, {"point": "saddle 1", "what": "Between the two ends of its descents, Ge2–F7 forms and H11 moves from F7 to O8.", "unstable_mode_per_cm": "76i", "that_mode_mostly_changes": ["Ge2–F7"], "free_energy_at_25_C_kJ_per_mol": {"ωB97M-V": -0.5, "PBE0-D3(BJ)": 3.9, "r²SCAN-D4": -11.9, "LC-ωPBE-D3(BJ)": 9.8, "CCSD(T)": 18.4, "ωB97M-V in C-PCM": -17.3}, "energy_without_thermal_terms_by_ωB97M-V_kJ_per_mol": -75.2, "centre": "Ge2", "centre's_charge": 1.62, "centre's_neighbours": [{"atoms": "Ge2–H5", "group": "H, which leaves", "length_ang": 1.52, "bond_order": 0.86, "charge": -0.13}, {"atoms": "Ge2–F1", "group": "F", "length_ang": 1.845, "bond_order": 0.51, "charge": -0.65, "hydrogen_bonds_accepted": 0, "angle_from_the_leaving_atom": 94}, {"atoms": "Ge2–F3", "group": "F", "length_ang": 1.804, "bond_order": 0.56, "charge": -0.57, "hydrogen_bonds_accepted": 1, "angle_from_the_leaving_atom": 149}, {"atoms": "Ge2–F4", "group": "F", "length_ang": 1.79, "bond_order": 0.58, "charge": -0.61, "hydrogen_bonds_accepted": 0, "angle_from_the_leaving_atom": 112}, {"atoms": "Ge2–F6", "group": "F", "length_ang": 1.884, "bond_order": 0.46, "charge": -0.62, "hydrogen_bonds_accepted": 1, "angle_from_the_leaving_atom": 91}, {"atoms": "Ge2–F7", "group": "FH", "length_ang": 2.615, "bond_order": 0.1, "charge": -0.58, "hydrogen_bonds_accepted": 0, "angle_from_the_leaving_atom": 72}], "other_changing_bonds": [{"atoms": "F7–H11", "length_ang": 1.052, "bond_order": 0.5}, {"atoms": "O8–H11", "length_ang": 1.337, "bond_order": 0.32}], "other_imaginary_modes_counted_as_real_per_cm": ["14i"]}, {"point": "intermediate 2", "what": "an adduct", "molecules": "GeHF₅²⁻ + H₃O⁺ + 2 H₂O", "free_energy_at_25_C_kJ_per_mol": {"ωB97M-V": -10.1, "PBE0-D3(BJ)": -5.1, "r²SCAN-D4": -27.1, "LC-ωPBE-D3(BJ)": 0.3, "CCSD(T)": 18.9, "ωB97M-V in C-PCM": -19.3}, "energy_without_thermal_terms_by_ωB97M-V_kJ_per_mol": -97.7, "centre": "Ge2", "centre's_charge": 1.6, "centre's_neighbours": [{"atoms": "Ge2–H5", "group": "H, which leaves", "length_ang": 1.54, "bond_order": 0.83, "charge": -0.2}, {"atoms": "Ge2–F1", "group": "F", "length_ang": 1.856, "bond_order": 0.49, "charge": -0.66, "hydrogen_bonds_accepted": 0, "angle_from_the_leaving_atom": 95}, {"atoms": "Ge2–F3", "group": "F", "length_ang": 1.857, "bond_order": 0.49, "charge": -0.6, "hydrogen_bonds_accepted": 1, "angle_from_the_leaving_atom": 176}, {"atoms": "Ge2–F4", "group": "F", "length_ang": 1.852, "bond_order": 0.49, "charge": -0.66, "hydrogen_bonds_accepted": 0, "angle_from_the_leaving_atom": 96}, {"atoms": "Ge2–F6", "group": "F", "length_ang": 1.903, "bond_order": 0.44, "charge": -0.62, "hydrogen_bonds_accepted": 1, "angle_from_the_leaving_atom": 92}, {"atoms": "Ge2–F7", "group": "F", "length_ang": 1.938, "bond_order": 0.4, "charge": -0.6, "hydrogen_bonds_accepted": 1, "angle_from_the_leaving_atom": 91}]}, {"point": "saddle 2", "what": "Between the two ends of its descents, Ge2–H5 breaks and H15 moves from O9 to H5.", "unstable_mode_per_cm": "426i", "that_mode_mostly_changes": ["O9–H15"], "free_energy_at_25_C_kJ_per_mol": {"ωB97M-V": 44.9, "PBE0-D3(BJ)": 46.9, "r²SCAN-D4": 17.4, "LC-ωPBE-D3(BJ)": 56.3, "CCSD(T)": 69.9, "ωB97M-V in C-PCM": 28.4}, "energy_without_thermal_terms_by_ωB97M-V_kJ_per_mol": -22.7, "centre": "Ge2", "centre's_charge": 1.85, "centre's_neighbours": [{"atoms": "Ge2–H5", "group": "H₂, which leaves", "length_ang": 1.857, "bond_order": 0.24, "charge": -0.12}, {"atoms": "Ge2–F1", "group": "F", "length_ang": 1.806, "bond_order": 0.55, "charge": -0.61, "hydrogen_bonds_accepted": 0, "angle_from_the_leaving_atom": 80}, {"atoms": "Ge2–F3", "group": "F", "length_ang": 1.821, "bond_order": 0.52, "charge": -0.59, "hydrogen_bonds_accepted": 1, "angle_from_the_leaving_atom": 89}, {"atoms": "Ge2–F4", "group": "F", "length_ang": 1.786, "bond_order": 0.58, "charge": -0.6, "hydrogen_bonds_accepted": 0, "angle_from_the_leaving_atom": 174}, {"atoms": "Ge2–F6", "group": "F", "length_ang": 1.819, "bond_order": 0.52, "charge": -0.59, "hydrogen_bonds_accepted": 1, "angle_from_the_leaving_atom": 91}, {"atoms": "Ge2–F7", "group": "F", "length_ang": 1.805, "bond_order": 0.55, "charge": -0.61, "hydrogen_bonds_accepted": 0, "angle_from_the_leaving_atom": 81}], "other_changing_bonds": [{"atoms": "H5–H15", "length_ang": 0.855, "bond_order": 0.63}, {"atoms": "O9–H15", "length_ang": 1.552, "bond_order": 0.18}], "other_imaginary_modes_counted_as_real_per_cm": ["3i"]}, {"point": "the products' complex", "molecules": "GeH₂OF₅⁻ + H₂ + 2 H₂O", "free_energy_at_25_C_kJ_per_mol": {"ωB97M-V": -68.9, "PBE0-D3(BJ)": -52.3, "r²SCAN-D4": -84.4, "LC-ωPBE-D3(BJ)": -56.4, "CCSD(T)": -44.6, "ωB97M-V in C-PCM": -86.2}, "energy_without_thermal_terms_by_ωB97M-V_kJ_per_mol": -132.7, "centre": "Ge2", "centre's_charge": 1.89, "centre's_neighbours": [{"atoms": "Ge2–H5", "group": "H₂, which leaves", "length_ang": 4.406, "bond_order": 0, "charge": 0.01}, {"atoms": "Ge2–F1", "group": "F", "length_ang": 1.812, "bond_order": 0.53, "charge": -0.63, "hydrogen_bonds_accepted": 0}, {"atoms": "Ge2–F3", "group": "F", "length_ang": 1.815, "bond_order": 0.53, "charge": -0.63, "hydrogen_bonds_accepted": 0}, {"atoms": "Ge2–F4", "group": "F", "length_ang": 1.807, "bond_order": 0.55, "charge": -0.62, "hydrogen_bonds_accepted": 0}, {"atoms": "Ge2–F6", "group": "F", "length_ang": 1.842, "bond_order": 0.49, "charge": -0.6, "hydrogen_bonds_accepted": 1}, {"atoms": "Ge2–F7", "group": "F", "length_ang": 1.815, "bond_order": 0.53, "charge": -0.63, "hydrogen_bonds_accepted": 0}, {"atoms": "Ge2–O9", "group": "OH₂", "length_ang": 1.991, "bond_order": 0.41, "charge": -0.69, "hydrogen_bonds_accepted": 0}], "imaginary_modes_counted_as_real_per_cm": ["71i"]}], "barrier": {"at_25_C_kJ_per_mol": {"ωB97M-V": 57.0, "PBE0-D3(BJ)": 56.9, "r²SCAN-D4": 44.6, "LC-ωPBE-D3(BJ)": 60.5, "CCSD(T)": 69.9, "ωB97M-V in C-PCM": 51.9}, "range_over_the_methods_kJ_per_mol": 25.3, "that_range_as_percent_of_ωB97M-V's_barrier": 44, "by_ωB97M-V_it_runs": "from intermediate 1 to saddle 2", "its_parts_by_ωB97M-V_kJ_per_mol": {"energy_in_a_vacuum": 77.8, "the_continuum": -14.6, "zero_point_energy": -7.8, "thermal_enthalpy": -1.6, "minus_T_times_entropy": 3.3}, "the_same_rise_by_the_structures'_B3LYP-D4_kJ_per_mol": 76.9}, "rates": [{"celsius": 25, "barrier_by_ωB97M-V_kJ_per_mol": 57.0, "log10_of_the_rate_per_second_with_1_mol_per_L_of_etchant": {"ωB97M-V": 2.8, "PBE0-D3(BJ)": 2.8, "r²SCAN-D4": 5.0, "LC-ωPBE-D3(BJ)": 2.2, "CCSD(T)": 0.6, "ωB97M-V in C-PCM": 3.7}, "log10_of_the_dilute_rate_constant_from_the_separate_reactants_by_ωB97M-V_L_per_mol_s": 4.9}, {"celsius": 80, "barrier_by_ωB97M-V_kJ_per_mol": 57.2, "log10_of_the_rate_per_second_with_1_mol_per_L_of_etchant": {"ωB97M-V": 4.4, "PBE0-D3(BJ)": 4.2, "r²SCAN-D4": 5.9, "LC-ωPBE-D3(BJ)": 2.9, "CCSD(T)": 0.9, "ωB97M-V in C-PCM": 4.9}}], "other_minima": [{"point": "intermediate 3", "what": "an adduct", "molecules": "GeH₂OF₃⁻ + 2 HF + 2 H₂O", "free_energy_at_25_C_kJ_per_mol": {"ωB97M-V": 5.3, "PBE0-D3(BJ)": 2.0, "r²SCAN-D4": -9.3, "LC-ωPBE-D3(BJ)": 9.5, "CCSD(T)": 19.7, "ωB97M-V in C-PCM": -11.9}, "energy_without_thermal_terms_by_ωB97M-V_kJ_per_mol": -72.0, "centre": "Ge2", "centre's_charge": 1.59, "centre's_neighbours": [{"atoms": "Ge2–H5", "group": "H, which leaves", "length_ang": 1.522, "bond_order": 0.87, "charge": -0.12}, {"atoms": "Ge2–F1", "group": "F", "length_ang": 1.787, "bond_order": 0.59, "charge": -0.6, "hydrogen_bonds_accepted": 0, "angle_from_the_leaving_atom": 120}, {"atoms": "Ge2–F3", "group": "F", "length_ang": 1.898, "bond_order": 0.44, "charge": -0.62, "hydrogen_bonds_accepted": 1, "angle_from_the_leaving_atom": 91}, {"atoms": "Ge2–F4", "group": "F", "length_ang": 1.867, "bond_order": 0.48, "charge": -0.66, "hydrogen_bonds_accepted": 0, "angle_from_the_leaving_atom": 94}, {"atoms": "Ge2–O9", "group": "OH", "length_ang": 1.808, "bond_order": 0.71, "charge": -0.84, "hydrogen_bonds_accepted": 1, "angle_from_the_leaving_atom": 127}]}, {"point": "intermediate 4", "what": "an adduct", "molecules": "GeH₃OF₄⁻ + HF + 2 H₂O", "free_energy_at_25_C_kJ_per_mol": {"ωB97M-V": -7.5, "PBE0-D3(BJ)": -2.5, "r²SCAN-D4": -22.7, "LC-ωPBE-D3(BJ)": 2.4, "CCSD(T)": 18.5, "ωB97M-V in C-PCM": -22.5}, "energy_without_thermal_terms_by_ωB97M-V_kJ_per_mol": -88.3, "centre": "Ge2", "centre's_charge": 1.59, "centre's_neighbours": [{"atoms": "Ge2–H5", "group": "H, which leaves", "length_ang": 1.534, "bond_order": 0.84, "charge": -0.17}, {"atoms": "Ge2–F1", "group": "F", "length_ang": 1.848, "bond_order": 0.5, "charge": -0.66, "hydrogen_bonds_accepted": 0, "angle_from_the_leaving_atom": 94}, {"atoms": "Ge2–F3", "group": "F", "length_ang": 1.836, "bond_order": 0.51, "charge": -0.59, "hydrogen_bonds_accepted": 1, "angle_from_the_leaving_atom": 169}, {"atoms": "Ge2–F4", "group": "F", "length_ang": 1.829, "bond_order": 0.53, "charge": -0.64, "hydrogen_bonds_accepted": 0, "angle_from_the_leaving_atom": 100}, {"atoms": "Ge2–F6", "group": "F", "length_ang": 1.897, "bond_order": 0.44, "charge": -0.62, "hydrogen_bonds_accepted": 1, "angle_from_the_leaving_atom": 91}, {"atoms": "Ge2–O8", "group": "OH₂", "length_ang": 2.134, "bond_order": 0.32, "charge": -0.7, "hydrogen_bonds_accepted": 0, "angle_from_the_leaving_atom": 88}]}], "ways_into_side_wells": [{"from": "the reactants' complex", "to": "intermediate 3", "point": "held point 2", "what": "No lower saddle was found for this part, in which Ge2–O9 forms and H15 moves from O9 to F7. In its place this is the structure relaxed with Ge2–O9 held apart, from which DFT falls to the bonded side when it's let go.", "force_left_on_that_bond_eV_per_ang": 0.06, "free_energy_at_25_C_kJ_per_mol": {"ωB97M-V": 60.8, "PBE0-D3(BJ)": 54.9, "r²SCAN-D4": 50.8, "LC-ωPBE-D3(BJ)": 59.9, "CCSD(T)": 67.1, "ωB97M-V in C-PCM": 59.0}, "energy_without_thermal_terms_by_ωB97M-V_kJ_per_mol": -3.3, "centre": "Ge2", "centre's_charge": 1.7, "centre's_neighbours": [{"atoms": "Ge2–H5", "group": "H, which leaves", "length_ang": 1.508, "bond_order": 0.89, "charge": -0.04}, {"atoms": "Ge2–F1", "group": "F", "length_ang": 1.747, "bond_order": 0.66, "charge": -0.56, "hydrogen_bonds_accepted": 0, "angle_from_the_leaving_atom": 117}, {"atoms": "Ge2–F3", "group": "F", "length_ang": 1.75, "bond_order": 0.66, "charge": -0.56, "hydrogen_bonds_accepted": 0, "angle_from_the_leaving_atom": 115}, {"atoms": "Ge2–F4", "group": "F", "length_ang": 1.748, "bond_order": 0.66, "charge": -0.56, "hydrogen_bonds_accepted": 0, "angle_from_the_leaving_atom": 116}, {"atoms": "Ge2–O9", "group": "OH₂", "length_ang": 3.458, "bond_order": 0, "charge": -0.73, "hydrogen_bonds_accepted": 1, "angle_from_the_leaving_atom": 66}]}], "net_reaction": {"about": "That bond's reaction with the neutral reagent, between separate molecules in the continuum with no explicit water, each at 1 mol/L but for water, which is pure. Against eight measured equilibria, ωB97M-V's net reactions are 28 kJ/mol (109%) too favourable for the four in which HF replaces a borate's OH, and 6 (47%) off on average for the rest. Against the NBS tables (Wagman et al., J. Phys. Chem. Ref. Data 11, Suppl. 2, 1982), ωB97M-V in SMD hydrates a lone HF 14 kJ/mol (43%) too weakly, and a water 4 kJ/mol (16%) too strongly, which by itself makes the side with HF too high.", "smiles": "F + [F][GeH]([F])[F] >> [F][Ge]([F])([F])[F] + [H][H]", "free_energy_at_25_C_kJ_per_mol": {"ωB97M-V": 13.6, "PBE0-D3(BJ)": 17.9, "r²SCAN-D4": 1.3, "LC-ωPBE-D3(BJ)": 16.3, "CCSD(T)": 15.8, "ωB97M-V in C-PCM": 5.4}, "energy_without_thermal_terms_by_ωB97M-V_kJ_per_mol": 18.1}, "other_saddles_or_held_points": {"about": "These are the structures' own B3LYP-D4 energies, with no thermal terms, above the reactants' complex. None is on the paths above.", "list": [{"between": ["intermediate 4", "intermediate 1"], "is_a_saddle": true, "energy_kJ_per_mol": -44.8, "changing_bonds_ang": ["Ge–O 3.06"]}, {"between": ["intermediate 3", "an adduct"], "is_a_saddle": true, "energy_kJ_per_mol": -24.8, "changing_bonds_ang": ["Ge–F 2.29", "F–H 1.11", "O–H 1.24"]}, {"between": ["the products' complex", "intermediate 4"], "is_a_saddle": true, "energy_kJ_per_mol": 47.5, "changing_bonds_ang": ["Ge–H 1.79", "H–H 0.89", "F–H 1.05", "O–H 1.34", "O–H 1.42"]}, {"between": ["the products' complex", "an adduct"], "is_a_saddle": true, "energy_kJ_per_mol": 51.1, "changing_bonds_ang": ["Ge–H 1.78", "H–H 0.90", "O–H 1.41"]}]}, "starts_in_the_search": 7669, "series": ["Ge–H, with F or SiH₃ on the centre, in which what changes is the number of SiH₃ groups on the centre", "Ge–H, with F or GeH₃ on the centre, in which what changes is the number of GeH₃ groups on the centre", "GeF₃–H with each etchant"], "structures_ang": {"the separate cluster": ["F -1.230 -1.153 -0.098", "Ge -0.039 0.124 -0.067", "F 0.320 0.279 1.636", "F 1.392 -0.649 -0.704", "H -0.443 1.400 -0.766"], "the reactants' complex": ["F -0.277 -0.747 -2.441", "Ge 1.143 -0.038 -1.689", "F 0.854 1.675 -1.939", "F 2.376 -0.382 -2.884", "H 1.452 -0.454 -0.259", "F 0.809 1.256 2.291", "F 1.656 -0.778 1.684", "O -1.044 1.913 0.476", "O -2.201 -0.501 -0.181", "O -0.515 -2.347 1.124", "H 1.233 0.261 2.007", "H -0.559 2.243 -0.297", "H -0.345 1.706 1.143", "H -1.798 0.375 0.041", "H -1.942 -0.656 -1.103", "H 0.278 -1.813 1.343", "H -1.120 -1.711 0.681"], "held point 1": ["F -2.288 0.548 -1.276", "Ge -2.010 0.222 0.421", "F -3.423 -0.717 0.850", "F -2.349 1.761 1.174", "H -0.696 -0.427 0.774", "F 1.430 1.329 1.932", "F 0.685 2.184 -0.054", "O 1.001 -1.961 -0.952", "O 0.673 0.513 -2.094", "O 1.574 -1.402 1.745", "H 0.132 -2.389 -0.983", "H 0.863 -1.079 -1.381", "H 1.373 -1.596 0.802", "H -0.245 0.536 -2.405", "H 0.690 1.155 -1.338", "H 1.068 1.747 0.974", "H 1.521 -0.425 1.814"], "intermediate 1": ["F 0.792 -1.428 0.682", "Ge 0.401 -0.207 1.934", "F 2.109 0.488 1.681", "F -0.253 1.286 1.227", "H 0.603 -0.453 3.419", "F -1.344 -0.882 1.940", "F 0.500 1.322 -2.396", "O -0.463 -0.778 -1.731", "O -2.745 -0.439 -0.340", "O 2.800 1.543 -0.792", "H 0.070 0.430 -2.111", "H -1.355 -0.643 -1.305", "H 0.090 -1.124 -1.002", "H -3.398 -1.142 -0.476", "H -2.341 -0.625 0.537", "H 2.542 1.169 0.074", "H 1.994 1.484 -1.339"], "saddle 1": ["F 2.282 -2.176 1.499", "Ge 1.233 -1.737 0.047", "F -0.111 -1.471 1.221", "F 0.931 -3.453 -0.366", "H 2.396 -1.165 -0.747", "F 0.004 -1.166 -1.262", "F 1.560 0.748 0.793", "O -0.373 2.062 0.303", "O -2.177 0.334 1.348", "O -0.631 1.252 -2.262", "H 0.717 1.344 0.591", "H -0.499 1.911 -0.672", "H -1.112 1.550 0.728", "H -1.514 -0.387 1.344", "H -2.415 0.453 2.280", "H -0.364 0.344 -1.992", "H 0.075 1.558 -2.852"], "intermediate 2": ["F 1.786 0.558 -2.801", "Ge 1.761 0.641 -0.947", "F 0.872 -0.989 -0.979", "F 3.346 -0.310 -0.826", "H 2.412 2.034 -0.869", "F 1.559 0.552 0.943", "F 0.000 1.444 -1.045", "O -0.621 0.454 2.423", "O -1.942 0.533 0.245", "O -1.656 -1.806 -0.756", "H -1.521 0.478 1.186", "H 0.253 0.453 1.955", "H -0.670 -0.395 2.889", "H -1.203 0.963 -0.313", "H -1.967 -0.432 -0.104", "H -0.691 -1.638 -0.877", "H -1.717 -2.540 -0.124"], "saddle 2": ["F 2.324 -1.050 -2.052", "Ge 0.571 -0.814 -1.688", "F 0.875 0.965 -1.447", "F 0.073 -0.636 -3.394", "H 1.227 -1.116 0.022", "F -1.112 -0.573 -1.040", "F 0.323 -2.600 -1.619", "O 0.332 2.515 0.747", "O 0.325 0.038 1.922", "O -2.221 -0.894 1.445", "H 1.090 3.077 0.970", "H -1.980 -0.815 0.500", "H 0.315 0.980 1.619", "H -0.621 -0.248 1.903", "H 0.849 -0.662 0.640", "H 0.569 2.090 -0.103", "H -2.941 -0.257 1.575"], "the products' complex": ["F -2.011 -0.752 0.449", "Ge -0.850 -1.371 -0.796", "F 0.475 -1.910 -1.913", "F -2.149 -1.716 -2.004", "H 3.402 -0.282 -0.419", "F -0.669 0.344 -1.445", "F -0.966 -3.042 -0.099", "O 0.329 1.107 1.988", "O 0.596 -0.982 0.516", "O -1.124 2.483 0.162", "H -0.214 1.709 1.414", "H 3.149 -0.500 -1.105", "H -0.216 0.930 2.770", "H 0.476 -0.157 1.118", "H 1.465 -0.898 0.085", "H -0.686 3.262 -0.214", "H -1.004 1.772 -0.506"], "intermediate 3": ["F 0.797 0.321 -2.301", "Ge 1.939 -0.424 -1.146", "F 0.549 -1.629 -0.678", "F 3.202 0.876 -1.595", "H 2.827 -1.579 -1.592", "F -2.225 1.203 -0.801", "F -1.682 -0.544 2.443", "O -2.002 -1.141 -0.270", "O 1.803 0.266 0.520", "O -0.517 1.301 1.421", "H -1.170 0.255 2.040", "H -1.052 -1.357 -0.459", "H -2.056 -1.144 0.708", "H -2.154 0.195 -0.612", "H 2.462 0.971 0.627", "H -1.058 1.499 0.630", "H 0.337 0.932 1.065"], "intermediate 4": ["F -2.225 0.253 -2.354", "Ge -1.775 0.078 -0.569", "F -0.213 0.956 -0.971", "F -2.577 1.659 -0.118", "H -2.920 -0.893 -0.257", "F -1.073 -0.108 1.184", "F 1.861 -1.792 -0.206", "O -0.602 -1.611 -1.141", "O 1.507 -0.311 1.598", "O 1.901 2.036 0.351", "H 1.747 -1.115 0.643", "H 0.334 -1.675 -0.810", "H -1.034 -2.443 -0.886", "H 1.795 0.585 1.269", "H 0.516 -0.248 1.572", "H 1.097 1.801 -0.161", "H 1.661 2.828 0.855"], "held point 2": ["F -1.631 1.293 1.507", "Ge -0.688 -0.062 2.078", "F -1.784 -0.816 3.215", "F 0.483 0.694 3.133", "H -0.133 -0.988 1.025", "F 2.417 -0.703 -0.375", "F -0.425 1.655 -1.719", "O -1.757 -0.528 -1.543", "O 1.450 1.460 -0.174", "O 0.297 -2.363 -1.128", "H 1.055 -1.804 -0.868", "H -2.327 -0.448 -0.764", "H -1.268 0.348 -1.601", "H 2.003 0.267 -0.293", "H 0.655 1.568 -0.848", "H -0.443 -1.726 -1.261", "H 2.095 2.152 -0.383"]}, "run_times": ["search by a learned potential (OrbMol-v2) plus a model of solvation, 3 runs (12 to 17 atoms): 138 to 1,106 s each on 16 vCPUs (AMD EPYC).", "convergence of saddles, with the descents to their ends, by B3LYP-D4 in C-PCM water, in PySCF, 8 runs (17 atoms): 310 to 647 s each on 8 vCPUs (AMD EPYC, Intel Xeon).", "relaxation of the lowest candidates by B3LYP-D4 in C-PCM water, in PySCF, 8 runs (17 atoms): 70 to 329 s each on 8 vCPUs (AMD EPYC, Intel Xeon).", "vibrations by B3LYP-D4 in C-PCM water, in PySCF, 10 runs (17 atoms): 199 to 357 s each on 16 vCPUs (AMD EPYC, Intel Xeon).", "def2-TZVPD single points in PySCF, in four functionals in SMD water, and in ωB97M-V also in C-PCM and a vacuum, 18 runs (2 to 17 atoms): 5 to 466 s each on 4 vCPUs (AMD EPYC, Intel Xeon).", "search by a learned potential (OrbMol-v2) plus a model of solvation, 4 runs (2 to 5 atoms): 11 to 18 s each on 4 vCPUs (AMD EPYC).", "relaxation of the lowest candidates by B3LYP-D4 in C-PCM water, in PySCF, 8 runs (2 to 12 atoms): 12 to 130 s each on 4 vCPUs (AMD EPYC, Intel Xeon).", "vibrations by B3LYP-D4 in C-PCM water, in PySCF, 7 runs (2 to 12 atoms): 4 to 189 s each on 4 vCPUs (AMD EPYC, Intel Xeon)."]}